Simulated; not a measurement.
{"formula": "C12H10Cl2N2O6", "space_group": "P-1", "property": "electric field gradients and quadrupole couplings", "method": {"name": "r²SCAN+rVV10", "program": "dft", "known_error": "In our tests on 74 crystals, 83 quadrupole couplings of various elements lay typically 10% from the measured ones, and within 25% four times in five, though small ones can be far off."}, "notes": ["The gradients are for atoms at rest. Vzz is the tensor's principal value of largest size. A coupling is the size of eQVzz/h, for the isotope's tabulated quadrupole moment Q (Stone, IAEA, INDC(NDS)-0833, 2021). A site's number counts its element's sites in the structure's order.", "Our tests had no ²H, and no ¹⁴N in a molecule. Where water or a CH₃, NH₃ or NH₄ group turns, a measured coupling is an average, and can be far smaller.", "The remaining notes are on the crystal's structure and ground state.", "In a crystal of molecules, the gap in r²SCAN+rVV10 was typically 35 to 45% narrower than by G₀W₀ in our tests."], "structure": {"cell": {"a": 6.545, "b": 6.97, "c": 6.902, "alpha": 101.74, "beta": 96.18, "gamma": 92.39}, "sites": [["C", "2i", 0.054, 0.3336, 0.0654], ["C", "2i", 0.1088, 0.8314, 0.5312], ["C", "2i", 0.137, 0.6633, 0.0414], ["C", "2i", 0.1959, 0.4954, 0.1089], ["C", "2i", 0.2097, 0.0355, 0.5974], ["C", "2i", 0.4026, 0.4786, 0.2162], ["H", "2i", 0.0958, 0.2016, 0.1148], ["H", "2i", 0.1541, 0.3294, 0.592], ["H", "2i", 0.2565, 0.06, 0.758], ["H", "2i", 0.3514, 0.0398, 0.5276], ["H", "2i", 0.4372, 0.6896, 0.6523], ["O", "2i", 0.2079, 0.6886, 0.5586], ["O", "2i", 0.4155, 0.3161, 0.287], ["O", "2i", 0.4534, 0.4004, 0.7662], ["N", "2i", 0.0848, 0.1911, 0.553], ["Cl", "2i", 0.2907, 0.8801, 0.0924]], "relaxed_in": "r²SCAN+rVV10", "starting_structure": "a measured one from the Crystallography Open Database"}, "values": {"sites": {"C1": {"Vzz_1e21_V_per_m2": 2.82, "asymmetry": 0.25}, "C2": {"Vzz_1e21_V_per_m2": 3.45, "asymmetry": 0.38}, "C3": {"Vzz_1e21_V_per_m2": -3.31, "asymmetry": 0.63}, "C4": {"Vzz_1e21_V_per_m2": 2.03, "asymmetry": 0.37}, "C5": {"Vzz_1e21_V_per_m2": 2.96, "asymmetry": 0.3}, "C6": {"Vzz_1e21_V_per_m2": 3.35, "asymmetry": 0.77}, "H1": {"Vzz_1e21_V_per_m2": 2.84, "asymmetry": 0.06, "isotope": "2H", "quadrupole_coupling_size_MHz": 0.196, "highest_NQR_line_MHz": 0.15}, "H2": {"Vzz_1e21_V_per_m2": 3.25, "asymmetry": 0.14, "isotope": "2H", "quadrupole_coupling_size_MHz": 0.225, "highest_NQR_line_MHz": 0.177}, "H3": {"Vzz_1e21_V_per_m2": 2.64, "asymmetry": 0.08, "isotope": "2H", "quadrupole_coupling_size_MHz": 0.182, "highest_NQR_line_MHz": 0.14}, "H4": {"Vzz_1e21_V_per_m2": 2.73, "asymmetry": 0.08, "isotope": "2H", "quadrupole_coupling_size_MHz": 0.189, "highest_NQR_line_MHz": 0.145}, "H5": {"Vzz_1e21_V_per_m2": 2.24, "asymmetry": 0.16, "isotope": "2H", "quadrupole_coupling_size_MHz": 0.155, "highest_NQR_line_MHz": 0.122}, "O1": {"Vzz_1e21_V_per_m2": -12.5, "asymmetry": 0.73, "isotope": "17O", "quadrupole_coupling_size_MHz": 7.75, "highest_NQR_line_MHz": 2.14}, "O2": {"Vzz_1e21_V_per_m2": 12.6, "asymmetry": 0.22, "isotope": "17O", "quadrupole_coupling_size_MHz": 7.82, "highest_NQR_line_MHz": 2.32}, "O3": {"Vzz_1e21_V_per_m2": -14.9, "asymmetry": 0.09, "isotope": "17O", "quadrupole_coupling_size_MHz": 9.21, "highest_NQR_line_MHz": 2.76}, "N": {"Vzz_1e21_V_per_m2": -7.21, "asymmetry": 0.33, "isotope": "14N", "quadrupole_coupling_size_MHz": 3.57, "highest_NQR_line_MHz": 2.97}, "Cl": {"Vzz_1e21_V_per_m2": 35.7, "asymmetry": 0.21, "Vzz_axis": "towards a neighbouring C", "isotope": "35Cl", "quadrupole_coupling_size_MHz": 70.5, "highest_NQR_line_MHz": 35.5}}}, "ground_state": {"method": "r²SCAN+rVV10", "program": "dft", "energy_above_hull_meV_per_atom": 216, "magnetic_order": "none"}, "notes_on_the_results": {"notes": ["By Löwdin's projections, Cl's p orbital along the axis of Vzz holds 1.26 electrons, and the two across it 1.93 each on average. These counts move charge from anions to cations, so they compare only between sites with like neighbours, and to about 0.03 electron. In our tests such counts followed large changes of a gradient, but not always those of about 10%."]}, "run_times": {"this_property": ["r²SCAN+rVV10 single point with electric field gradients (32 atoms, 144 k-points): 9 s on 16 vCPUs (AMD EPYC).", "r²SCAN+rVV10 single point (32 atoms, 144 k-points): 22 s on 16 vCPUs (AMD EPYC).", "Together these used 8.3 vCPU-minutes."]}}